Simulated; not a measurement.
{"formula": "LaMgCu2", "space_group": "Pmmn", "property": "Bader charges", "method": {"name": "r²SCAN, with Bader's analysis of the density", "program": "our DFT code", "known_error": "In our tests on over 100 crystals, our DFT code's and VASP's mean charges of an element differed by 0.01 e in the median, and by about 0.3 e at most, in perchlorates, where our DFT code's match a calculation with all the electrons."}, "notes": ["A Bader charge is not an oxidation state: in a salt it's usually smaller, and in an alloy it also counts how the atoms share the space.", "Our own script averages the atoms' charges, and gives any maximum of the density on a bond between two like atoms of a non-metal or metalloid to those atoms.", "Electrons between the atoms, as in an electride, count as an atom's unless the density has a maximum there."], "caution": "The crystal's structure or ground state is in some doubt; see the notes after the results.", "structure": {"origin_choice": 2, "cell": {"a": 4.636, "b": 6.828, "c": 5.257}, "sites": [["La", "2a", 0.25, 0.25, 0.1831], ["Mg", "2b", 0.25, 0.75, 0.3087], ["Cu", "4e", 0.25, 0.0455, 0.6604]], "relaxed_in": "r²SCAN", "starting_structure": "a calculated one from the Alexandria database"}, "values": {"mean_charges_e": {"La": 1.27, "Mg": 1.31, "Cu": -1.29}, "mean_basin_volumes_Å3": {"La": 24.2, "Mg": 9.1, "Cu": 25.0}}, "ground_state": {"method": "r²SCAN", "program": "our DFT code", "energy_above_hull_meV_per_atom": 47, "magnetic_order": "none"}, "notes_on_the_results": {"notes": ["The remaining notes are on the crystal's structure and ground state.", "Another structure of this formula, one from the Materials Project in space group P6_3/mmc, lies 17 meV per atom below the crystal."]}, "run_times": {"this_property": ["Our DFT code, r²SCAN single point with Bader charges (8 atoms, 540 k-points): 31 s on 4 vCPUs (Intel Xeon)."]}}